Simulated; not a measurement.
{"formula": "Cr2TiSe4", "space_group": "C2/m", "property": "electric field gradients and quadrupole couplings", "method": {"name": "r²SCAN", "program": "dft", "known_error": "In our tests on 74 crystals, none a known magnet or with a U, 83 quadrupole couplings lay typically 10% from the measured ones, but small ones can be far off, and in four salts with nearly degenerate d orbitals Fe's Mössbauer splittings were mostly 1.6 to 3 times too large."}, "notes": ["The gradients are for atoms at rest. Vzz is the tensor's principal value of largest size. A coupling is the size of eQVzz/h, for the isotope's tabulated quadrupole moment Q (Stone, IAEA, INDC(NDS)-0833, 2021). A site's number counts its element's sites in the structure's order.", "The gradients are those of the magnetic state, whose order, uneven filling of the orbitals or slight distortion can give a site a gradient or an asymmetry that the structure's symmetry forbids. Where it makes a site's atoms differ, the largest is given. An NQR line leaves out the hyperfine field of that order, which would split it.", "The remaining notes are on the crystal's structure and ground state.", "r²SCAN can give a metal moments that are too large, or that the real one lacks, and can choose the wrong order."], "caution": "Some of these results are doubtful; see the notes after them.", "structure": {"cell": {"a": 13.605, "b": 3.649, "c": 6.488, "beta": 117.96}, "sites": [["Cr", "4i", 0.2619, 0, 0.2783], ["Ti", "2a", 0, 0, 0], ["Se", "4i", 0.1266, 0, 0.4485], ["Se", "4i", 0.3658, 0, 0.0276]], "relaxed_in": "r²SCAN", "starting_structure": "a calculated one from the Materials Project"}, "values": {"sites": {"Cr": {"Vzz_1e21_V_per_m2": -0.69, "asymmetry": 0.11, "isotope": "53Cr", "quadrupole_coupling_size_MHz": 2.49, "highest_NQR_line_MHz": 1.25}, "Ti": {"Vzz_1e21_V_per_m2": -2.63, "asymmetry": 0.87, "Vzz_axis": "towards a neighbouring Se", "isotope": "49Ti", "quadrupole_coupling_size_MHz": 15.7, "highest_NQR_line_MHz": 3.09}, "Se1": {"Vzz_1e21_V_per_m2": 2.32, "asymmetry": 0.7}, "Se2": {"Vzz_1e21_V_per_m2": 1.99, "asymmetry": 0.64}}}, "ground_state": {"method": "r²SCAN", "program": "dft", "energy_above_hull_meV_per_atom": 0, "magnetic_order": "ferromagnetic"}, "notes_on_the_results": {"notes": ["At Cr, Se1 and Se2, a coarser mesh of k-points may change the gradient by up to a quarter, or by 0.04 × 10²¹ V/m² where it is small.", "Where the asymmetry is near 1, Vzz's sign and axis say little.", "The remaining notes are on the crystal's structure and ground state.", "The ground state's bands, in r²SCAN, touch or overlap only slightly, and that functional can close a real gap."]}, "run_times": {"this_property": ["r²SCAN single point with electric field gradients, 2 runs (7 atoms, spin-polarised): 55 s (1,296 k-points) and 2.2 min (3,000 k-points) on 16 vCPUs (AMD EPYC)."]}}